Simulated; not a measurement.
{"formula": "Mg5Zn2Al", "space_group": "P6_3/mmc", "property": "electric field gradients and quadrupole couplings", "method": {"name": "r²SCAN", "program": "dft", "known_error": "In our tests on 74 crystals, 83 quadrupole couplings of various elements lay typically 10% from the measured ones, and within 25% four times in five, though small ones can be far off."}, "notes": ["The gradients are for atoms at rest. Vzz is the tensor's principal value of largest size. A coupling is the size of eQVzz/h, for the isotope's tabulated quadrupole moment Q (Stone, IAEA, INDC(NDS)-0833, 2021). A site's number counts its element's sites in the structure's order."], "caution": "Some of these results are doubtful; see the notes after them.", "structure": {"cell": {"a": 4.654, "c": 17.504}, "sites": [["Mg", "2c", "1/3", "2/3", 0.25], ["Mg", "4e", 0, 0, 0.1542], ["Mg", "4f", "1/3", "2/3", 0.0503], ["Zn", "4f", "1/3", "2/3", 0.6054], ["Al", "2d", "1/3", "2/3", 0.75]], "relaxed_in": "r²SCAN", "starting_structure": "a calculated one from the Alexandria database"}, "values": {"sites": {"Mg1": {"Vzz_1e21_V_per_m2": 1.41, "asymmetry": 0.0, "isotope": "25Mg", "quadrupole_coupling_size_MHz": 6.78, "highest_NQR_line_MHz": 2.03}, "Mg2": {"Vzz_1e21_V_per_m2": 0.38, "asymmetry": 0.0, "isotope": "25Mg", "quadrupole_coupling_size_MHz": 1.81, "highest_NQR_line_MHz": 0.542}, "Mg3": {"Vzz_1e21_V_per_m2": -0.33, "asymmetry": 0.0, "isotope": "25Mg", "quadrupole_coupling_size_MHz": 1.59, "highest_NQR_line_MHz": 0.477}, "Zn": {"Vzz_1e21_V_per_m2": -2.19, "asymmetry": 0.0, "isotope": "67Zn", "quadrupole_coupling_size_MHz": 6.47, "highest_NQR_line_MHz": 1.94}, "Al": {"Vzz_1e21_V_per_m2": -1.41, "asymmetry": 0.0, "Vzz_axis": "along c (towards a neighbouring Zn)", "isotope": "27Al", "quadrupole_coupling_size_MHz": 4.99, "highest_NQR_line_MHz": 1.5}}}, "ground_state": {"method": "r²SCAN", "program": "dft", "energy_above_hull_meV_per_atom": 88, "magnetic_order": "none"}, "notes_on_the_results": {"notes": ["By Löwdin's projections, Al's p orbital along the axis of Vzz holds 1.37 electrons, and the two across it 1.28 each on average. These counts move charge from anions to cations, so they compare only between sites with like neighbours, and to about 0.03 electron. In our tests an imbalance of under 0.2 electron followed the gradient poorly.", "At Mg1, Mg2, Mg3 and Zn, a coarser mesh of k-points may change the gradient by up to a quarter, or by 0.04 × 10²¹ V/m² where it is small."]}, "run_times": {"this_property": ["r²SCAN single point with electric field gradients (16 atoms, 784 k-points): 9 s on 16 vCPUs (AMD EPYC).", "r²SCAN single point with electric field gradients (16 atoms, 363 k-points): 17 s on 4 vCPUs (AMD EPYC).", "r²SCAN single point (16 atoms, 363 k-points): 20 s on 4 vCPUs (AMD EPYC).", "Together these used 4.9 vCPU-minutes."]}}